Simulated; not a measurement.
{"formula": "LaYZn2As2O2", "space_group": "P4mm", "property": "point defect", "of": {"defect": "Mg on Y's site"}, "method": {"name": "r²SCAN supercell at one k-point, searched from several starting structures in PBEsol, corrected for its size, and set against HSE06's band edges", "program": "VASP 6.6.1, with our DFT code for the band edges and the permittivity, and pydefect 0.10.1 for the correction", "known_error": "Twenty-four acceptors' levels were 0.26 eV from measured ones on average, and mostly too deep; formation energies were 0.5 eV off for Schottky and Frenkel pairs, nearly all in halides, and a like calculation of neutral oxygen vacancies was 0.8 eV off."}, "notes": ["Charges from +1 to −1 were calculated, in a supercell of 64 atoms whose images lie 11.4 Å apart. There, at one mean-value k-point, away from Γ, VASP relaxed seven defect structures with PBEsol, and then, with r²SCAN, the best at each charge that the defect held. A relaxation stops, often at its first step in the second functional, once it is predicted to gain under 4 meV more in the first or 8 meV in the second, and that gain is counted. One that runs out of steps may have up to 50 meV left. The size correction (after Kumagai and Oba) uses a static permittivity of 19 to 28 by axis.", "O₂ is taken as no richer than at 1000 K and 1 bar, and all else is at 0 K.", "Only the nearest neighbours are listed, so longer bonds may be left out.", "The remaining notes are on the crystal's structure and ground state.", "The gap in r²SCAN is typically 20 to 30% too narrow, by our tests."], "structure": {"cell": {"a": 4.014, "c": 9.005}, "sites": [["La", "1a", 0, 0, 0], ["Y", "1b", 0.5, 0.5, 0.2555], ["Zn", "2c", 0.5, 0, 0.6294], ["As", "1a", 0, 0, 0.456], ["As", "1b", 0.5, 0.5, 0.8042], ["O", "2c", 0.5, 0, 0.1415]], "relaxed_in": "r²SCAN", "starting_structure": "a calculated one from the Open Quantum Materials Database"}, "values": {"host_band_gap_eV": 1.57, "stable_charges": [0, -1], "transition_levels": [{"charges": "0/-1", "above_valence_band_eV": 0.01, "below_conduction_band_eV": 1.56, "kind": "shallow acceptor"}], "formation_energy_with_fermi_level_at_valence_band_top_eV": {"0": 1.72, "-1": 1.73}, "formation_energy_with_fermi_level_in_mid_gap_eV": 0.95, "growth_for_these_energies": {"favours_the_defect": "most", "chemical_potentials_from_elements_at_0_K_eV": {"Mg": -1.75, "Y": -3.51}, "in_equilibrium_with": ["the phases into which the crystal would decompose, in its place", "solid YZnAsO from the Materials Project", "solid Zn₃As₂ from the Materials Project", "solid ZnAs₂ from the Materials Project", "solid MgO from the Materials Project"]}}, "ground_state": {"method": "r²SCAN", "program": "our DFT code", "energy_above_hull_meV_per_atom": 10, "magnetic_order": "none"}, "notes_on_the_results": {"notes": ["Aligned by the mean electrostatic potential, HSE06's valence-band top lies 0.22 eV below r²SCAN's, and its conduction-band bottom 0.21 eV above r²SCAN's, whose gap is 1.14 eV with the supercell's settings. Unless it is said below, a deep level stays put while those edges move, so its depth changes by that edge's shift.", "The level (0/−1) is shallow: no deeper state of its hole was found by a search that began in PBEsol, and a hydrogen-like model with a calculated band mass of 0.63 free-electron masses binds it by roughly 0.014 eV.", "At a charge of −1, it has 4 O at 2.08 Å, where Y had 4 O at 2.25 Å, and lies 0.6 Å off the site.", "These energies put the crystal 10 meV per atom above its competing phases of other formulas, which is within the functional's error, so it is taken as level with them, which narrows the chemical potentials' range or fixes them."]}, "run_times": {"this_property": ["Our DFT code, r²SCAN single point (8 atoms, 64 k-points): 22 s on 4 vCPUs (Intel Xeon).", "Our DFT code, HSE06 single point with band energies (8 atoms, 147 k-points, bands at 1 k-point): 1.8 min on 16 vCPUs (Intel Xeon).", "Our DFT code, r²SCAN single point with band energies (8 atoms, 128 k-points, bands at 4 k-points): 14 s on 4 vCPUs (Intel Xeon).", "Our DFT code, r²SCAN DFPT Γ-point phonons, permittivity and Born charges with their ground state (8 atoms, 144 k-points, 486-point k-mesh for the density and further k-points of its own for the field's response): 90 s on 16 vCPUs (Intel Xeon).", "pydefect, finite-size charge corrections, 6 runs: 1 to 3 s each on 4 vCPUs, summing to 13 s.", "Its runs, timed or not, include those on the perfect crystal, and any on an element, but not those behind its hull of competing phases."]}}